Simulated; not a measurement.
{"formula": "TiB", "space_group": "Pnma", "property": "relaxed structure and ground state", "method": {"name": "PBEsol", "program": "dft", "in_general": "The crystal is relaxed with density functional theory in a plane-wave PAW code, using PBEsol, a GGA functional, with spin. DFT starts from a learned potential's guess (PET-MAD or PET-OMat) where that lies near the starting structure, and from the starting structure too where the guess goes far. A few collinear magnetic orders are tried wherever a moment survives, and the relaxation keeps the starting symmetry unless such an order lowers it. All this is at 0 K, for perfectly ordered crystals, without zero-point energy, spin–orbit coupling, a Hubbard U or long-range dispersion forces."}, "values": {"volume_Å3_per_atom": 10.4, "density_g_per_cm3": 4.69, "formation_energy_eV_per_atom": -0.885, "band_gap_eV": 0.0, "magnetic_order": "none"}, "structure": {"cell": {"a": 6.058, "b": 3.033, "c": 4.527}, "sites": [["Ti", "4c", 0.1773, 0.25, 0.1221], ["B", "4c", 0.0302, 0.25, 0.6]], "relaxed_in": "PBEsol", "starting_structure": "a measured one from the Crystallography Open Database", "before_relaxation": {"space_group": "Pnma", "cell": {"a": 6.12, "b": 3.06, "c": 4.56}, "sites": [["Ti", "4c", 0.177, 0.25, 0.123], ["B", "4c", 0.029, 0.25, 0.603]]}}, "measured": ["Measured at an unlisted temperature: a = 6.120 Å, b = 3.060 Å and c = 4.560 Å (Wyckoff, Crystal Structures, volume 1, 1963; COD 9008946). The relaxed volume is 2.6% smaller. In the measured cell, the relaxed fractional coordinates put every atom within 0.02 Å of its measured place."], "notes_on_the_results": {"notes": ["Relaxed TiB: space group Pnma, 8 atoms in the primitive cell, 10.40 Å³ per atom, 4.69 g/cm³", "Neighbours: Ti has 7 B at 2.33 to 2.53 Å and 10 Ti at 2.85 to 3.24 Å. B has 2 B at 1.80 Å (114° apart) and 7 Ti at 2.33 to 2.53 Å.", "Formation energy: −0.885 eV per atom, from ω-Ti (space group P6/mmm; PBEsol puts this form 14 meV per atom lower than hcp Ti) and α-rhombohedral B (space group R-3m).", "Magnetism: no moments. No lower state came from starting with parallel spins.", "Band gap (PBEsol): none, so it is a metal. The density of states at the Fermi level, averaged over about 0.1 eV, is 0.49 per eV per atom."]}, "run_times": {"this_calculation": ["PBEsol single point, 5 runs (8 atoms): from 4 s (108 k-points, spin-polarised) to 9 s (360 k-points, spin-polarised, light settings) on 4 vCPUs (AMD EPYC), summing to 28 s.", "PBEsol relaxation (8 atoms, 432 k-points, 6 steps): 7 s on 4 vCPUs (AMD EPYC).", "PBEsol single point with band energies (8 atoms, 540 k-points, bands at 420 k-points): 7 s on 4 vCPUs (AMD EPYC).", "Together these used 2.8 vCPU-minutes."]}}